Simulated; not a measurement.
{"formula": "Hf2ZrFe4As4", "space_group": "Pm", "property": "relaxed structure and formation energy", "method": {"name": "r²SCAN", "program": "dft", "known_error": "On magnetic metals in our tests, it missed measured formation enthalpies by 0.08 eV per atom and volumes by 2% on average. Its competing phases and elements may have used any of our builds. Put on one zero, their energies agreed within 0.13 meV per atom in nine of ten, but about one magnetic run in fifty ended in another state."}, "notes": ["A learned potential took the relaxation's first steps, and DFT finished it. No distortion of lower symmetry was looked for, except any that an order of spins or orbitals brings, so the crystal may be unstable against one.", "The values with spin–orbit coupling rest on a further run, with no atom moved and the spins started along c. All the others leave it out.", "The hull is built from a list of measured and predicted phases of these elements, in the same method. Most of those were relaxed by a learned potential and then loosely by DFT, which in a few left the potential's cell as it was.", "In our tests the cohesive energies of 22 transition metals missed by 0.4 eV per atom on average, and a compound carries its elements' errors in proportion.", "The states at the Fermi level are averaged over about 0.1 eV.", "A label such as Hf1 counts that element's sites, in the structure's order.", "Our list of phases has no other structure of this formula, so none was compared.", "r²SCAN puts the magnetic metals Cr, Fe and Co too low in energy beside many of their compounds, so one that has been made can seem unstable, most of all where that element is among its competing phases. In our tests, the formation energies of CoSb, Co₂P, Zr₂Co, HfCo₂, FeGe, FeSi and Cr₃Si lay about 0.1 to 0.2 eV per atom above measured ones, but those of Pt's alloys with Cr or Fe (CrPt₃, FePt, FePt₃ and Fe₃Pt) lay about as far below.", "r²SCAN can give a metal moments that are too large, or that the real one lacks, and can choose the wrong order."], "values": {"formation_energy_eV_per_atom": -0.601, "energy_above_hull_meV_per_atom": 86, "cohesive_energy_eV_per_atom": 5.01, "band_gap_eV": 0.0, "states_at_fermi_level_per_eV_per_atom": 0.27, "unenhanced_sommerfeld_coefficient_mJ_per_K2_per_mol_of_atoms": 0.64, "density_g_per_cm3": 8.82, "volume_Å3_per_atom": 16.62, "magnetic_order": "antiferromagnetic", "kind_of_order_is_decided_in_this_method": true, "net_moment_μB_per_formula_unit": 0.0, "formation_energy_with_spin_orbit_eV_per_atom": -0.601, "band_gap_with_spin_orbit_eV": 0.0, "states_at_fermi_level_with_spin_orbit_per_eV_per_atom": 0.27, "dimensions_of_bonding": 3, "is_polar": true, "nearest_neighbours_Å": {"Fe–As": 2.44, "Hf–As": 2.62, "Zr–As": 2.74}, "neighbours": {"Hf1": "5 As (1 at 2.62, 2 at 2.68 and 2 at 2.69 Å), 6 Fe at 2.95 to 3.35 Å and 4 Hf (1 at 3.40, 1 at 3.52 and 2 at 3.70 Å)", "Hf2": "5 As (2 at 2.73, 2 at 2.76 and 1 at 2.82 Å), 6 Fe at 2.90 to 3.25 Å, 2 Zr at 3.28 Å and 2 Hf at 3.40 and 3.52 Å", "Zr": "5 As (2 at 2.74, 1 at 2.76 and 2 at 2.78 Å), 6 Fe at 2.88 to 3.16 Å and 2 Hf at 3.28 Å", "Fe1": "4 As (2 at 2.47, 1 at 2.48 and 1 at 2.54 Å), 2 Fe at 2.51 Å, 2 Zr at 2.92 Å and 2 Hf at 2.94 and 3.35 Å [FeAs₄ tetrahedron, angles 97 to 121°]", "Fe2": "4 As (1 at 2.44, 1 at 2.46 and 2 at 2.48 Å), 2 Fe at 2.63 Å, 2 Hf at 2.95 and 3.25 Å and 2 Zr at 2.99 Å", "Fe3 and Fe4": "4 As at 2.48 to 2.63 Å, 2 Fe at 2.51 to 2.63 Å, 4 Hf at 2.90 to 3.06 Å and 1 Zr at 2.88 to 3.16 Å", "As1": "4 Fe (1 at 2.44 and 3 at 2.48 Å), 2 Zr at 2.74 Å and 1 Hf at 2.82 Å", "As2": "4 Fe (1 at 2.46, 2 at 2.51 and 1 at 2.54 Å), 1 Hf at 2.62 Å and 2 Zr at 2.78 Å", "As3": "4 Fe (2 at 2.47, 1 at 2.53 and 1 at 2.63 Å) and 4 Hf (2 at 2.68 and 2 at 2.76 Å)", "As4": "4 Fe (2 at 2.48, 1 at 2.51 and 1 at 2.57 Å), 4 Hf (2 at 2.69 and 2 at 2.73 Å) and 1 Zr at 2.76 Å"}, "shortest_distances_of_other_pairs_Å": {"Zr–Zr": 3.7}, "lowest_mixture_of_other_formulas": [{"formula": "Fe14As", "space_group": "P-1", "share_of_atoms": 0.39, "formation_energy_eV_per_atom": -0.029, "structure_is_from": "our own calculations"}, {"formula": "HfAs", "space_group": "P6_3/mmc", "share_of_atoms": 0.234, "formation_energy_eV_per_atom": -1.151, "structure_is_from": "the Materials Project"}, {"formula": "HfAs2", "space_group": "Pnma", "share_of_atoms": 0.195, "formation_energy_eV_per_atom": -0.842, "structure_is_from": "the Materials Project"}, {"formula": "ZrAs", "space_group": "P6_3/mmc", "share_of_atoms": 0.182, "formation_energy_eV_per_atom": -1.332, "structure_is_from": "the Materials Project"}], "energy_above_that_mixture_meV_per_atom": 86}, "structure": {"cell": {"a": 6.502, "b": 3.697, "c": 7.606, "beta": 89.72}, "sites": [["Hf", "1a", 0, 0, 0], ["Hf", "1a", 0.4908, 0, 0.8432], ["Zr", "1b", 0.5868, 0.5, 0.4964], ["Fe", "1a", 0.4404, 0, 0.2277], ["Fe", "1a", 0.9181, 0, 0.6194], ["Fe", "1b", 0.1782, 0.5, 0.7224], ["Fe", "1b", 0.6712, 0.5, 0.1239], ["As", "1a", 0.2765, 0, 0.5221], ["As", "1a", 0.8194, 0, 0.3081], ["As", "1b", 0.2917, 0.5, 0.0539], ["As", "1b", 0.7967, 0.5, 0.8112]], "relaxed_in": "r²SCAN", "before_relaxation": {"source": "a calculated one from the Open Quantum Materials Database", "space_group": "Pm", "cell": {"a": 6.461, "b": 3.741, "c": 7.455, "beta": 90.36}, "sites": [["Hf", "1a", 0, 0, 0], ["Hf", "1a", 0.4868, 0, 0.8485], ["Zr", "1b", 0.5667, 0.5, 0.4915], ["Fe", "1a", 0.43, 0, 0.2216], ["Fe", "1a", 0.9064, 0, 0.6242], ["Fe", "1b", 0.1722, 0.5, 0.7243], ["Fe", "1b", 0.6626, 0.5, 0.1206], ["As", "1a", 0.2565, 0, 0.5196], ["As", "1a", 0.8057, 0, 0.3085], ["As", "1b", 0.285, 0.5, 0.0626], ["As", "1b", 0.7919, 0.5, 0.8073]]}}, "notes_on_the_results": {"notes": ["Through its 5 As, Hf1 shares edges with 4 Hf and 6 Fe, and corners with 4 Hf (Hf–As–Hf 135 to 141°), 4 Zr and 8 Fe. Through its 5 As, Hf2 shares edges with 4 Hf, 2 Zr and 6 Fe, and corners with 4 Hf (Hf–As–Hf 135 to 141°) and 8 Fe. Through its 5 As, Zr shares edges with 2 Hf, 2 Zr and 6 Fe, and corners with 4 Hf and 8 Fe. Through its 4 As, Fe1 shares edges with 2 Hf, 2 Zr and 2 Fe, and corners with 6 Hf and 8 Fe (Fe–As–Fe 97 to 133°). Through its 4 As, Fe2 shares edges with 2 Hf, 2 Zr and 2 Fe, and corners with 6 Hf, 2 Zr and 8 Fe (Fe–As–Fe 96 to 133°). Through their 4 As, Fe3 and Fe4 each share edges with 4 Hf, 1 Zr and 2 Fe, and corners with 2 Hf, 3 Zr and 8 Fe (Fe–As–Fe 95 to 132°).", "The formation energy is relative to hcp Hf, ω-Zr (lower in r²SCAN than its usual form), ferromagnetic bcc Fe and black As (not its usual form)."]}, "run_times": {"relaxation_and_ground_state": ["The learned potential PET-OMat, first guess at the structure, which DFT may not use (11 atoms): 10 s on 4 vCPUs (AMD EPYC).", "r²SCAN single point, 2 runs (11 atoms): 42 s (54 k-points, spin-polarised) and 52 s (240 k-points, light settings) on 4 vCPUs (Intel Xeon).", "r²SCAN single point, 42 runs (spin-polarised): from 19 s (11 atoms, 240 k-points, light settings) to 4.4 min (22 atoms, 135 k-points, light settings) on 16 vCPUs, summing to 59 min.", "r²SCAN relaxation, 4 runs (spin-polarised): from 74 s (11 atoms, 200 k-points, 7 steps) to 2.9 min (22 atoms, 100 k-points, 7 steps) on 16 vCPUs (Intel Xeon), summing to 7.6 min.", "r²SCAN single point with band energies (22 atoms, 256 k-points, bands at 190 k-points, spin-polarised): 8.6 min on 16 vCPUs (Intel Xeon).", "r²SCAN single point with density of states (22 atoms, 70 k-points, 560-point k-mesh for the density of states, spin-polarised): 85 s on 16 vCPUs (AMD EPYC).", "r²SCAN+SOC single point with density of states (22 atoms, 70 k-points, 560-point k-mesh for the density of states): 4.0 min on 16 vCPUs (AMD EPYC).", "Together these used 22 vCPU-hours."]}}